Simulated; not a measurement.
{"formula": "Pb4Zr3TiO12", "space_group": "I4mm", "property": "elastic stiffness", "method": {"name": "r²SCAN, from the stresses under small strains with the atoms relaxed, at 0 K", "program": "dft", "known_error": "In our tests of r²SCAN on semiconductors and insulators without moments, the bulk modulus was typically 6% from the measured one (167 crystals), and the shear modulus 4%, mostly too high (57)."}, "notes": ["The values leave out spin–orbit coupling.", "The remaining notes are on the crystal's structure and ground state.", "The gap in r²SCAN is typically 20 to 30% too narrow, by our tests.", "With spin–orbit coupling a gap in r²SCAN is usually too narrow, so it needn't be nearer the real one than the gap without."], "caution": "Some of these results are doubtful; see the notes after them.", "structure": {"cell": {"a": 8.148, "c": 8.56}, "sites": [["Pb", "8c", 0.2385, 0.2385, 0], ["Zr", "2a", 0, 0, 0.2901], ["Zr", "4b", 0, 0.5, 0.2836], ["Ti", "2a", 0, 0, 0.774], ["O", "2a", 0, 0, 0.0598], ["O", "2a", 0, 0, 0.57], ["O", "4b", 0, 0.5, 0.0535], ["O", "8d", 0.2405, 0, 0.8204], ["O", "8d", 0.2511, 0, 0.3276]], "relaxed_in": "r²SCAN", "starting_structure": "an ordered model of a disordered alloy, made by putting other elements into a structure from the Materials Project or the Crystallography Open Database and relaxing it with the learned potential PET-OMat"}, "values": {"bulk_modulus_GPa": null, "shear_modulus_GPa": null, "young_modulus_GPa": null, "poisson_ratio": null, "elastically_stable": null, "elastic_constants_GPa": null, "density_g_per_cm3": 7.85}, "ground_state": {"method": "r²SCAN", "program": "dft", "energy_above_hull_meV_per_atom": 40, "magnetic_order": "none"}, "notes_on_the_results": {"notes": ["A strain of about 1% moves atoms by up to 0.25 Å, too far for the stresses to be taken as linear in it, so there are no reliable elastic constants. The crystal is very soft along that motion, or unstable. Atoms of the site Pb move furthest, one of them roughly along [101], under the strain ε₂ = −1%, ε₅ = −1.5% (x along a and y in the plane of a and b).", "A linear fit to the stresses all the same gives, in GPa, C₁₁ = 238, C₁₂ = 95.7, C₁₃ = 85.9, C₃₃ = 125, C₄₄ = −2.4, C₆₆ = 79.9 (atoms relaxed under strains of about 1%, x along a and y in the plane of a and b). By those the crystal would be mechanically unstable. These numbers may be far off, and don't count as results.", "The remaining notes are on the crystal's structure and ground state.", "Another structure of this formula, one from the Materials Project in space group Pm, lies 9 meV per atom below the crystal."]}, "run_times": {"this_property": ["r²SCAN relaxation in a fixed cell for the elastic constants, 4 runs (20 atoms, 4×4×4 k-mesh): from 26 s (7 steps) to 80 s (9 steps) on 16 vCPUs, summing to 3.4 min."]}}